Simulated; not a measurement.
{"fragment": "COOH", "formula": "CHO2", "face": "Ni(111)", "about": "Part of a network of reactions for the thermal atomic layer deposition of Ni on itself. The slab was cut from the crystal at rev-vdW-DF2's lattice (a = 3.497 Å), and is 6.1 Å thick, with its lowest 50% of atoms held. It's a magnet in rev-vdW-DF2, with up to 0.7 μB on an atom, and the learned potentials that proposed its structures take no spin. In rev-vdW-DF2's tests of this slab with Cl, CO and an adatom, a finer k-mesh than the energies' moved an energy of adsorption by up to 0.01 eV (0.8%), a wider cell (where the site was the same) by 0.007 eV (0.4%), and more held layers by 0.01 eV (0.6%), where the percentages are of those energies' mean size. r²SCAN+rVV10 makes the clean slab a stronger magnet than rev-vdW-DF2 does (0.81 μB an atom against 0.65), and can stand apart on it: counted from CH₄ and H₂, it puts a C atom 0.48 eV higher, against at most 0.13 on the pure metals without spin.", "method": "Plane-wave PAW DFT. rev-vdW-DF2 made the structures and vibrations, from starts that learned potentials proposed, and r²SCAN+rVV10, optB88-vdW and RPBE are single points on those structures. optB88-vdW is close kin to rev-vdW-DF2, so their agreement shows little, and RPBE has no dispersion, so it binds large fragments too weakly. A star marks what is adsorbed. Each fragment is alone in its cell on a clean face, where a film that grows is crowded and rough. Energies are electronic, with no zero-point energy unless they say so. The slab is Ni64, with its lowest 32 atoms held, in a cell of 0.85 nm² by 22.5 Å, with a dipole correction. Its k-mesh is 2×2 shifted for structures and 3×3 shifted for energies, which are extrapolated from a Gaussian smearing of 0.2 eV. Each energy had a search for lower electronic states. rev-vdW-DF2's also tested for a magnet, and the other methods have spin only where it found one. Free molecules and solids were relaxed in rev-vdW-DF2 too, in cells and meshes of their own, and each method has one cutoff for them and the slab. Atoms count as bonded within 1.22 times the sum of their covalent radii plus 0.1 Å, and hollows of different stacking aren't told apart. Wavenumbers are with the slab held still, so by the reduced mass the stretch of a bond to one of its atoms is too low, by up to about half where that atom is much the lighter.", "search": "The learned potential PET-MAD relaxed 112 starts, which were made by docking it at random sites. It then tried 64 changes to the lowest. Another learned potential relaxed 144 more starts. DFT relaxed 5 of the proposed structures.", "known_errors": ["Against 9 binding energies of H, O and small molecules on Ru, Rh and Ir, derived from measurements, the mean absolute error was 0.33 eV (29% of the mean size) in rev-vdW-DF2, 0.49 (43%) in r²SCAN+rVV10, 0.33 (29%) in optB88-vdW and 0.29 (25%) in RPBE. In rev-vdW-DF2, all of them were too strong. RPBE's error is mostly that of NH₃ and two alkanes, which it binds too weakly or not at all. In rev-vdW-DF2, 7 differences between them of over 0.2 eV (0.61 on average) were 25% off, and 100% had the right sign. So rev-vdW-DF2 missed our pass mark (0.2 eV and 25%, with differences under 50% off and 85% right in sign). Trends between faces are barely tested. No measured case had a halogen, a precursor or a large ligand, or was on Mo or a compound.", "A random 75 early fragments were searched again, about three times as hard and from another seed. In rev-vdW-DF2 that found a state over 0.1 eV lower (3% of a mean formation energy) in 6 of them, by at most 0.8 eV. The larger ones among them had had about 50 to 65 starts on PET-MAD, where later ones have 112."], "first_starts_that_became_something_else_on_PET-MAD": {"CO* + OH*": 6, "CO2* + H*": 3}, "formation_energy_eV": {"reaction": "2 H2O(g) + CH4(g) → COOH* + 3.5 H2(g)", "rev-vdW-DF2": 1.44, "r²SCAN+rVV10": 1.51, "optB88-vdW": 1.35, "RPBE": 2.29, "range": "0.94 eV, 57% of their mean size (0.16 eV without RPBE)", "signs": "agree"}, "in_rev-vdW-DF2": {"bonded": "O to 1 Ni; C to 1 Ni", "bonds_to_the_slab_Å": {"O1–Ni(s)": [1.99], "C2–Ni(s)": [1.85]}, "own_bonds_Å": {"O1–C2": 1.26, "C2–O3": 1.34, "O3–H4": 0.98}, "bader_charge_e": -0.32, "bader_charges_e": {"O1": -1.08, "C2": 1.26, "O3": -1.07, "H4": 0.57}, "work_function_eV": {"clean": 5.33, "with_it": 5.41}, "d_band_centre_of_the_bonded_atoms_when_clean_eV": -1.46, "moment_of_the_cell_μB": {"clean": 41.45, "with_it": 40.87}, "largest_move_of_a_slab_atom_Å": 0.11, "wavenumbers_cm-1": "42 110 141 233 333 437 582 693 1121 1223 1463 3544", "poses_and_their_eV_above_it_on_the_structures_mesh": [["O to 1 Ni; C to 1 Ni", 0.0], ["O to 1 Ni; C to 2 Ni", 0.06]], "structure_Å": "O1 0.00 0.00 2.00; C2 0.63 -1.07 1.82; O3 1.05 -1.72 2.91; H4 1.52 -2.52 2.61; Ni(s) -0.35 0.50 0.11; Ni(s) 0.91 -1.67 0.09"}, "run_times": ["a search for a fragment's poses with the learned potential PET-MAD (68 atoms): 406 s on 16 vCPUs (AMD EPYC).", "relaxations with a learned potential, and not DFT (68 atoms): 16 s on one shared H100.", "rev-vdW-DF2 relaxation of a slab, 6 runs (64 to 68 atoms): 78 to 337 s each on 16 vCPUs (AMD EPYC).", "rev-vdW-DF2 single point on a slab, with a search for lower electronic states, 4 runs (64 to 68 atoms): 134 to 168 s each on 16 vCPUs (AMD EPYC, Intel Xeon).", "r²SCAN+rVV10 single point on a slab, with a search for lower electronic states, 2 runs (64 to 68 atoms): 550 to 1,399 s each on 16 vCPUs (Intel Xeon).", "optB88-vdW single point on a slab, with a search for lower electronic states, 2 runs (64 to 68 atoms): 158 to 170 s each on 16 vCPUs (AMD EPYC).", "RPBE single point on a slab, with a search for lower electronic states, 2 runs (64 to 68 atoms): 198 to 316 s each on 16 vCPUs (AMD EPYC, Intel Xeon).", "rev-vdW-DF2 force constants of an adsorbate by finite differences in the DFT code (68 atoms): 1,627 s on 16 vCPUs (Intel Xeon)."]}